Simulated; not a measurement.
{"formula": "CuVP2S6", "space_group": "P1", "property": "orbital make-up of the electronic states", "method": {"name": "r²SCAN+rVV10, with Löwdin's projections of the states", "program": "our DFT code", "known_error": "In our tests on 61 crystals, our DFT code and VASP agreed within 0.05 eV on a centre and 1 point on a share nine times in ten, but another choice of orbitals often changes a share by 10 to 60% of itself, and typically moves a centre by 0.1 eV, or by 0.3 for an early metal's d and 0.7 for a metal's p."}, "notes": ["Our DFT code projects the states on free atoms' orbitals, made orthogonal by Löwdin's method, and our own script averages over energy, so counts and shares are approximate.", "A shell's centre is the mean energy of the middle 80% of its filled states, over all its element's atoms, and its marks are the means around their 10% and 90% points. Its count includes its share of the bonds, so a formally empty shell has one too.", "Energies are from the valence-band top, and states are counted down to −12 eV, or −17 for V 3d, P 3p and S 3p. A shell may have gaps between its marks, so its centre is a mean and needn't be a level. Weight in a distant band can pull a mark far out, and the centre too.", "The shares of the highest filled and the lowest empty state are means over any states that are degenerate with them. Those within 0.3 eV can differ, since a flatter band nearby can outweigh that state.", "The rest of the states lies in shells that aren't named, such as most elements' outer s, or in no orbital, as between the atoms. Most metals' empty p shells aren't projected on, so their neighbours' counts and shares take in part of that weight.", "The remaining notes are on the crystal's structure and ground state.", "Without a U, the gap in r²SCAN+rVV10 of a compound with moments on an open d shell can be several times too narrow.", "r²SCAN+rVV10 can choose the wrong magnetic order, or give one to a crystal that really has none."], "caution": "The crystal's structure or ground state is in some doubt; see the notes after the results.", "structure": {"cell": {"a": 5.961, "b": 6.019, "c": 6.731, "alpha": 81.67, "beta": 73.09, "gamma": 59.56}, "sites": [["Cu", "1a", 0, 0, 0], ["V", "1a", 0.7071, 0.6831, 0.7711], ["P", "1a", 0.3437, 0.3401, 0.9496], ["P", "1a", 0.4522, 0.3355, 0.6113], ["S", "1a", 0.131, 0.3606, 0.5449], ["S", "1a", 0.3557, 0.9927, 0.0442], ["S", "1a", 0.5016, 0.6548, 0.5343], ["S", "1a", 0.6243, 0.3767, 0.0374], ["S", "1a", 0.7949, 0.9993, 0.5304], ["S", "1a", 0.9648, 0.6477, 0.0346]], "relaxed_in": "r²SCAN+rVV10", "starting_structure": "a calculated one from the Materials Project"}, "values": {"filled_shells": {"Cu 3d": {"electrons_per_atom": 9.7, "centre_eV": -1.72, "lower_mark_eV": -3.5, "upper_mark_eV": -0.9}, "V 3d": {"electrons_per_atom": 3.6, "centre_eV": -1.71, "lower_mark_eV": -5.1, "upper_mark_eV": -0.2}, "P 3p": {"electrons_per_atom": 2.9, "centre_eV": null, "lower_mark_eV": null, "upper_mark_eV": -2.8}, "S 3p": {"electrons_per_atom": 4.6, "centre_eV": -3.34, "lower_mark_eV": -6.8, "upper_mark_eV": -1.0}}, "shares_within_0.3_eV_of_the_valence_band_top_percent": {"V 3d": 58, "S 3p": 32, "Cu 3d": 5, "P 3p": 2, "the rest": 3}, "shares_within_0.3_eV_of_the_conduction_band_bottom_percent": {"V 3d": 71, "S 3p": 22, "Cu 3d": 2, "P 3p": 2, "the rest": 4}, "shares_of_the_highest_filled_state_percent": {"V 3d": 60, "S 3p": 32, "Cu 3d": 4, "P 3p": 1, "the rest": 3}, "shares_of_the_lowest_empty_state_percent": {"V 3d": 71, "S 3p": 20, "Cu 3d": 3, "P 3p": 1, "the rest": 6}, "other_spins_edge_below_the_valence_band_top_eV": 0.46, "other_spins_edge_above_the_conduction_band_bottom_eV": 0.99, "top_and_bottom_have_opposite_spins": false}, "ground_state": {"method": "r²SCAN+rVV10", "program": "our DFT code", "energy_above_hull_meV_per_atom": 18, "magnetic_order": "ferromagnetic", "kind_of_order_is_decided_in_this_method": false}, "notes_on_the_results": {"notes": ["Part of P 3p lies far down, among the s bands, which pull its lower mark down to −14.0 eV, and can pull its centre too, which comes out at −7.77 eV, so neither is given as a value.", "The remaining notes are on the crystal's structure and ground state.", "The magnetic order is undecided, since the lowest states are too close to rank with confidence.", "The gap depends on the order: in r²SCAN+rVV10 and on the same k-points, another state, with opposed spins and no net moment, has a gap that is 0.08 eV wider."]}, "run_times": {"this_property": ["Our DFT code, r²SCAN+rVV10 single point with density of states (10 atoms, 180 k-points, 1,089-point k-mesh for the density of states, spin-polarised): 2.0 min on 16 vCPUs (AMD EPYC)."]}}